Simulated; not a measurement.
{"formula": "LaSc2Au4Zn", "space_group": "R-3m", "property": "Mössbauer parameters", "of": {"nucleus": "197Au"}, "method": {"name": "r²SCAN", "program": "dft", "known_error": "Those of linear gold(I) were 11 to 38% too small, and those of square-planar gold(III) up to 1.9 mm/s off, most of all where the measured one is near zero."}, "notes": ["Spin–orbit coupling is left out, which can move the gradients at and beside Au. In our tests it moved some heavy elements' by next to nothing, and Bi's in Bi₂Se₃ by over half.", "The line was fitted to shifts from −1.47 to +2.45 mm/s, so one outside that range may be further off."], "structure": {"cell": {"a": 4.687, "c": 26.665}, "sites": [["La", "3a", 0, 0, 0], ["Sc", "6c", 0, 0, 0.2305], ["Au", "6c", 0, 0, 0.1225], ["Au", "6c", 0, 0, 0.4002], ["Zn", "3b", 0, 0, 0.5]], "relaxed_in": "r²SCAN", "starting_structure": "a calculated one from the Alexandria database"}, "values": {"sites": {"Au1": {"isomer_shift_mm_per_s": null, "quadrupole_splitting_mm_per_s": 0.4, "Vzz_1e21_V_per_m2": 3.8, "asymmetry": 0, "Vzz_axis": "along c (towards a neighbouring Sc)"}, "Au2": {"isomer_shift_mm_per_s": null, "quadrupole_splitting_mm_per_s": -0.39, "Vzz_1e21_V_per_m2": -3.71, "asymmetry": 0, "Vzz_axis": "along c (towards a neighbouring Zn)"}}}, "ground_state": {"method": "r²SCAN", "program": "dft", "energy_above_hull_meV_per_atom": 85, "magnetic_order": "none"}, "notes_on_the_results": {"notes": ["The parameters are for atoms at rest. Velocities are for the γ ray of 77.3 keV. The splitting has the sign of eQVzz, for the ground level's tabulated quadrupole moment Q of +547 mb (Stone, IAEA, INDC(NDS)-0833, 2021). A site's number counts its element's sites in the structure's order.", "At Au1 the isomer shift comes out as +5.58 mm/s.", "At Au2 the isomer shift comes out as +6.41 mm/s.", "By Löwdin's projections in the DFT code, Au1's d orbitals hold 9.62 electrons, and dxy + dx²−y² − (dxz + dyz)/2 − dz² is −0.01, with z along the axis of Vzz; Au2's d orbitals hold 9.62 electrons, and dxy + dx²−y² − (dxz + dyz)/2 − dz² is −0.03, with z along the axis of Vzz. These counts move charge from anions to cations, so they compare only between sites with like neighbours, and to about 0.03 electron. A positive imbalance makes Vzz more positive, but uneven p orbitals, which aren't counted, often outweigh it.", "The isomer shift is against a source in Pt, from the density at the nucleus by a straight line that is fitted to the measured shifts of 12 sites. It misses those by nearly a fifth of their range, so the shift isn't given as a value."]}, "run_times": {"this_property": ["r²SCAN single point with electric field gradients (8 atoms, 2,916 k-points): 67 s on 4 vCPUs (Intel Xeon).", "r²SCAN single point with electric field gradients on a coarser k-mesh as a check (8 atoms, 1,323 k-points): 68 s on 4 vCPUs (Intel Xeon).", "r²SCAN single point (8 atoms, 578 k-points): 38 s on 4 vCPUs (Intel Xeon).", "Together these used 12 vCPU-minutes."]}}